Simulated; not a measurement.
{"formula": "Ag3Se2", "space_group": "Fdd2", "property": "relaxed structure and formation energy", "method": {"name": "r²SCAN", "program": "dft", "known_error": "On compounds other than oxides and halides in our tests, it missed measured formation enthalpies by 0.06 eV per atom and volumes by 1.6% on average. Its competing phases and elements may have used any of our builds. Put on one zero, their energies agreed within 0.13 meV per atom in nine of ten, but about one magnetic run in fifty ended in another state."}, "notes": ["A learned potential took the relaxation's first steps, and DFT finished it. No distortion of lower symmetry was looked for, except any that an order of spins or orbitals brings, so the crystal may be unstable against one.", "The hull is built from a list of measured and predicted phases of these elements, in the same method. Most of those were relaxed by a learned potential and then loosely by DFT, which in a few left the potential's cell as it was.", "In our tests the cohesive energies of 22 transition metals missed by 0.4 eV per atom on average, and a compound carries its elements' errors in proportion.", "The states at the Fermi level are averaged over about 0.1 eV.", "A label such as Ag1 counts that element's sites, in the structure's order.", "The formation energy is relative to fcc Ag and trigonal Se."], "structure": {"cell": {"a": 13.44, "b": 14.994, "c": 4.402}, "sites": [["Ag", "8a", 0, 0, 0], ["Ag", "16b", 0.0876, 0.2457, 0.7429], ["Se", "16b", 0.0894, 0.3484, 0.2622]], "relaxed_in": "r²SCAN", "before_relaxation": {"source": "a calculated one from the Alexandria database", "space_group": "Fdd2", "cell": {"a": 13.586, "b": 15.082, "c": 4.468}, "sites": [["Ag", "8a", 0, 0, 0], ["Ag", "16b", 0.0875, 0.2467, 0.7449], ["Se", "16b", 0.0891, 0.3471, 0.2594]]}}, "values": {"formation_energy_eV_per_atom": -0.054, "energy_above_hull_meV_per_atom": 69, "cohesive_energy_eV_per_atom": 2.79, "band_gap_eV": 0.0, "states_at_fermi_level_per_eV_per_atom": 0.5, "unenhanced_sommerfeld_coefficient_mJ_per_K2_per_mol_of_atoms": 1.18, "density_g_per_cm3": 7.21, "volume_Å3_per_atom": 22.18, "magnetic_order": "none", "dimensions_of_bonding": 3, "is_polar": true, "nearest_neighbours_Å": {"Ag–Se": 2.62}, "neighbours": {"Ag1": "4 Se (2 at 2.62 and 2 at 2.78 Å) and 4 Ag (2 at 3.08 and 2 at 3.12 Å)", "Ag2": "4 Se at 2.62 to 2.77 Å and 4 Ag (1 at 3.08, 1 at 3.12 and 2 at 3.23 Å)", "Se": "6 Ag at 2.62 to 2.78 Å"}, "lowest_mixture_of_other_formulas": [{"formula": "Ag2Se", "space_group": "P2_12_12_1", "share_of_atoms": 0.8, "formation_energy_eV_per_atom": -0.132, "structure_is_from": "the Materials Project"}, {"formula": "AgSe2", "space_group": "Pnnm", "share_of_atoms": 0.2, "formation_energy_eV_per_atom": -0.088, "structure_is_by_analogy": true}], "energy_above_that_mixture_meV_per_atom": 69}, "notes_on_the_results": {"notes": ["Through its 4 Se, each Ag shares edges with 4 Ag, and corners with 12 Ag (Ag–Se–Ag 72 to 147°).", "Another structure of this formula, one built by analogy with a form of Cu₃Se₂, in space group P-42_1m, lies 20 meV per atom below the crystal. That structure has a formation energy of −0.074 eV per atom and 23.0 Å³ per atom, and is listed with 10 atoms in its primitive cell. On its own mesh of k-points, that structure's gap is zero in r²SCAN (a full calculation may find another magnetic order, and a gap that differs by about 1 eV).", "No lower state came from starting with parallel spins."]}, "run_times": {"relaxation_and_ground_state": ["The learned potential PET-MAD, first guess at the structure, which DFT may not use (10 atoms): 12 s on 4 vCPUs (AMD EPYC).", "r²SCAN single point, 5 runs (10 atoms): from 8 s (160 k-points, light settings) to 20 s (384 k-points) on 4 vCPUs (AMD EPYC), summing to 67 s.", "r²SCAN relaxation (10 atoms, 192 k-points, 5 steps): 8 s on 16 vCPUs (AMD EPYC).", "r²SCAN single point with band energies (10 atoms, 225 k-points, bands at 186 k-points): 22 s on 16 vCPUs (Intel Xeon).", "Together these used 13 vCPU-minutes."]}}